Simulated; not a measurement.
{"title": "W dissolved in NiSi₂", "series": ["Guests in NiSi₂, between the sites", "Guests in NiSi₂, on the Ni site", "Guests in NiSi₂, on the Si site", "W in silicides, between the sites", "W in silicides, on a metal's site", "W in silicides, on a non-metal's site"], "method": "Plane-wave PAW DFT in our DFT code, in a neutral periodic cell of the ideal crystal, of fixed size, at 0 K, with no zero-point energy or spin–orbit coupling. The learned potential PET-MAD-S 1.6 proposed starting structures, and gives none of the values. r²SCAN relaxed them with quicker settings: a 2×2×2 k-mesh, a smearing of 0.2 eV, coarser grids, larger cores for a host's late metals, and plane waves that fade out around 390 eV. r²SCAN's energies are single points at those structures, on a 5×5×5 mesh (interpolated from a coarser one) with that cutoff at 510 eV and a search for lower electronic and magnetic states, and are extrapolated from a smearing of 0.1 eV to none. PBEsol, RPBE and optB86b-vdW gave single points on the coarse mesh, with spin only where r²SCAN has moments and with those structures stretched to each one's own lattice, and take r²SCAN's correction for the mesh.", "definitions": "A solution energy is that of putting one guest atom in the crystal, and is positive where that costs energy. The guest comes from body-centred cubic W. A removed host atom goes to a reservoir at either of two limits. Each is where the host meets that pure element (face-centred cubic Ni; diamond-cubic Si) or, if that comes first, where the other element's vacancies cost nothing. Each method has its own limits, which are named as in r²SCAN. These are outer bounds, which ignore antisites, the host's other compounds and any that the guest would form. A relaxation volume is by how much the defect would swell a free crystal, from the cell's pressure. The strain energy is roughly what that swelling would take off the solution energy, and hasn't been taken off. A route's highest saddle includes the making of any vacancy, and so is its activation energy in equilibrium, along its easiest direction. Routes and sites that aren't listed aren't compared, and may be lower.", "known_errors": "These solution energies haven't been checked against measurements. Interstitials' barriers in compounds haven't been checked against measurements. In compounds, activation energies were on average 51% off the measured ones, and 9 of 10 were too high. That misses our mark for the values. In tests, a final mesh 1.6 times as dense moved 9 solution energies by 0.03 eV on average (0.9% of their size, and 0.06 eV at most). Cells of twice the size moved 15 solution energies by 0.05 eV on average (1.4% of their size, and 0.19 eV at most). VASP in our DFT code's place moved 9 solution energies by 0.01 eV on average (0.3% of their size, and 0.03 eV at most).", "doubts": ["Some of these results are doubtful; see the notes after them."], "host": {"name": "NiSi₂", "structure": "fluorite", "space_group": "Fm-3m (225)", "r²SCAN lattice constants, Å": [5.386, 5.386, 5.386], "r²SCAN bulk modulus, GPa": 161, "supercell": "192 sites, at least 15.23 Å from their images", "formation energy, eV per atom": {"r²SCAN": -0.35, "PBEsol": -0.45, "RPBE": -0.31, "optB86b-vdW": -0.33}, "r²SCAN mean Bader charges, e": {"Ni": -0.97, "Si": 0.49}, "r²SCAN chemical potentials, in eV from the pure elements'": {"Ni-rich (where Si vacancies cost nothing)": {"Ni": -0.71, "Si": -0.17}, "Si-rich": {"Ni": -1.05, "Si": 0.0}}}, "sites": {"on the Ni site": {"solution energy, eV": {"against pure Ni": {"r²SCAN": 2.1, "PBEsol": 2.2, "RPBE": 2.1, "optB86b-vdW": 2.12}, "Ni-rich (where Si vacancies cost nothing)": {"r²SCAN": 1.38, "PBEsol": 2.2, "RPBE": 2.1, "optB86b-vdW": 2.12}, "Si-rich": {"r²SCAN": 1.05, "PBEsol": 0.84, "RPBE": 1.16, "optB86b-vdW": 1.14}}, "agreement": "r²SCAN, PBEsol, RPBE and optB86b-vdW put its value against pure Ni from 2.10 to 2.20 eV, a spread of 5% of r²SCAN's value.", "in r²SCAN": {"guest's nearest atoms' distances, Å": {"Si": [2.43, 2.43, 2.43, 2.43, 2.43, 2.43, 2.43, 2.43]}, "guest's Bader charge, e": -0.34, "guest's Bader volume, Å³": 17.2, "guest's moment, μB": 0.0, "relaxation volume, Å³": 8.5, "those distances in the perfect crystal, Å": {"Si": [2.33, 2.33, 2.33, 2.33, 2.33, 2.33, 2.33, 2.33]}, "guest's distance from the site, Å": 0.0, "largest move of a host atom, Å": 0.1, "strain energy of the fixed cell, eV": 0.01, "atoms around the guest (x y z from it, Å)": "Si 1.40 1.40 1.40; Si -1.40 -1.40 -1.40; Si 1.40 -1.40 1.40; Si 1.40 -1.40 -1.40; Si 1.40 1.40 -1.40; Si -1.40 -1.40 1.40; Si -1.40 1.40 1.40; Si -1.40 1.40 -1.40"}}, "on the Si site": {"solution energy, eV": {"against pure Si": {"r²SCAN": 1.7, "PBEsol": 1.82, "RPBE": 1.64, "optB86b-vdW": 1.64}, "Ni-rich (where Si vacancies cost nothing)": {"r²SCAN": 1.54, "PBEsol": 1.14, "RPBE": 1.17, "optB86b-vdW": 1.15}, "Si-rich": {"r²SCAN": 1.7, "PBEsol": 1.82, "RPBE": 1.64, "optB86b-vdW": 1.64}}, "agreement": "r²SCAN, PBEsol, RPBE and optB86b-vdW put its value against pure Si from 1.64 to 1.82 eV, a spread of 11% of r²SCAN's value.", "in r²SCAN": {"guest's nearest atoms' distances, Å": {"Ni": [2.47, 2.47, 2.48, 2.48], "Si": [2.64, 2.64, 2.64, 2.65, 2.65, 2.65]}, "guest's Bader charge, e": 0.61, "guest's Bader volume, Å³": 15.7, "guest's moment, μB": 0.0, "relaxation volume, Å³": 4.1, "those distances in the perfect crystal, Å": {"Ni": [2.33, 2.33, 2.33, 2.33], "Si": [2.69, 2.69, 2.69, 2.69, 2.69, 2.69]}, "guest's distance from the site, Å": 0.0, "largest move of a host atom, Å": 0.15, "strain energy of the fixed cell, eV": 0.0, "atoms around the guest (x y z from it, Å)": "Ni -1.43 1.43 1.43; Ni 1.43 -1.43 1.43; Ni -1.43 -1.43 -1.43; Ni 1.43 1.43 -1.43; Si 0.00 0.00 -2.64; Si 2.64 0.00 0.00; Si 0.00 -2.64 0.00; Si -2.65 0.00 0.00; Si 0.00 2.65 0.00; Si 0.00 0.00 2.65"}}, "added, as an interstitial": {"solution energy, eV": {"r²SCAN": 1.14, "PBEsol": 0.75, "RPBE": 0.79, "optB86b-vdW": 0.85}, "agreement": "r²SCAN, PBEsol, RPBE and optB86b-vdW put it from 0.75 to 1.14 eV, a spread of 34% of r²SCAN's value.", "in r²SCAN": {"form": "The guest lies off the sites, 2.33 Å from the nearest.", "guest's nearest atoms' distances, Å": {"Si": [2.49, 2.49, 2.49, 2.49, 2.49, 2.49, 2.49, 2.49], "Ni": [2.77, 2.77, 2.77, 2.77, 2.77, 2.77]}, "guest's Bader charge, e": 0.13, "guest's Bader volume, Å³": 13.7, "guest's moment, μB": 0.0, "relaxation volume, Å³": 14.8, "atoms around the guest (x y z from it, Å)": "Si -1.44 -1.44 -1.44; Si 1.44 -1.44 -1.44; Si -1.44 -1.44 1.44; Si 1.44 -1.44 1.44; Si -1.44 1.44 -1.44; Si 1.44 1.44 -1.44; Si -1.44 1.44 1.44; Si 1.44 1.44 1.44; Ni 2.77 0.00 0.00; Ni 0.00 0.00 2.77; Ni 0.00 2.77 0.00; Ni -2.77 0.00 0.00; Ni 0.00 0.00 -2.77; Ni 0.00 -2.77 0.00", "strain energy of the fixed cell, eV": 0.04}}}, "compared": {"Ni-rich (where Si vacancies cost nothing)": {"lowest of these sites": {"r²SCAN": "interstitial", "PBEsol": "interstitial", "RPBE": "interstitial", "optB86b-vdW": "interstitial"}, "each route's highest saddle over the guest on its lowest site, eV": {"as an interstitial": {"r²SCAN": 5.53, "PBEsol": 5.45, "optB86b-vdW": 5.09}, "by Ni vacancies": {"PBEsol": 7.03, "RPBE": 6.34, "optB86b-vdW": 6.41}}, "lowest of these routes": {"r²SCAN": "as an interstitial", "PBEsol": "as an interstitial", "RPBE": "as an interstitial", "optB86b-vdW": "as an interstitial"}}, "Si-rich": {"lowest of these sites": {"r²SCAN": "Ni site", "PBEsol": "interstitial", "RPBE": "interstitial", "optB86b-vdW": "interstitial"}, "each route's highest saddle over the guest on its lowest site, eV": {"as an interstitial": {"r²SCAN": 5.62, "PBEsol": 5.45, "optB86b-vdW": 5.09}, "by Ni vacancies": {"PBEsol": 4.32, "RPBE": 4.46, "optB86b-vdW": 4.45}}, "lowest of these routes": {"r²SCAN": "by Ni vacancies", "PBEsol": "by Ni vacancies", "RPBE": "by Ni vacancies", "optB86b-vdW": "by Ni vacancies"}}}, "notes_on_the_results": {"doubts": ["The route by Ni vacancies has doubts, which its own record lists."]}, "run_times": ["r²SCAN relaxation of the perfect supercell, in our DFT code (192 atoms): 103 s on 16 vCPUs (AMD EPYC).", "r²SCAN single points at the full cutoff, on the fine mesh with a search for lower electronic states, and on the coarse mesh, in our DFT code, 5 runs (192 to 193 atoms): 47 to 72 s each on one H100.", "single points in PBEsol, RPBE, optB86b-vdW, in our DFT code, 4 runs (192 to 193 atoms): 13 to 51 s each on one H100.", "relaxations of a reference crystal or molecule in each functional, in our DFT code, 8 runs (1 to 8 atoms): 6 to 19 s each on 8 vCPUs (AMD EPYC).", "a search for single sites' forms with the learned potential PET-MAD-S 1.6, which only proposes structures, 2 runs (192 atoms): 198 to 210 s each on 8 vCPUs (AMD EPYC).", "r²SCAN relaxations of one site, in our DFT code, 2 runs (192 atoms): 308 to 718 s each on 8 vCPUs (AMD EPYC 9755).", "a search for forms and paths with the learned potential PET-MAD-S 1.6, which only proposes structures, 2 runs (193 atoms): 3,384 to 7,091 s each on 16 vCPUs (AMD EPYC, Intel Xeon).", "a stretch of the search for the lowest path, which is many r²SCAN relaxations and elastic bands, in our DFT code, 2 runs (193 atoms): 866 to 989 s each on one H100.", "a search for forms and paths with the learned potential PET-OMat-S 1.0, which only proposes structures (193 atoms): 5,254 s on 8 vCPUs (AMD EPYC)."]}